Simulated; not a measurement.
{"formula": "Sc4AgGaAl2", "space_group": "R-3m", "property": "surface energy and work function", "of": {"face": "(0 0 0 1)", "terminations": ["Ag, with Sc at 1.02 Å beneath it as cut", "Sc, with Al at 0.88 Å beneath it as cut"]}, "method": {"name": "r²SCAN on a slab", "program": "dft", "known_error": "In our r²SCAN tests, work functions were 0.2 eV too low on average and up to 0.7 (37 faces of 16 crystals), and five elements' mean surface energies within 21% of measurement; compounds' are untested."}, "notes": ["The surface stress is rough: in our test on one face of a metal, it went from 0.8 to 1.9 N/m with the mesh and the thickness.", "The cut breaks 20.1 Sc–Ag (2.95 to 2.97 Å), 15.1 Ag–Al (3.35 Å), 15.1 Sc–Sc (3.43 Å) and 10.1 Sc–Al (2.91 Å) bonds per nm², for the two new faces together.", "The slab's two sides differ, so its energy and stress are their means, and any pair of numbers is in the order of the terminations.", "The slab is bare and stoichiometric. A learned potential (PET-OMat) chose its cut and starting positions, from which r²SCAN relaxed it, with its middle held. A reconstruction may have been missed, and no other thickness was tried."], "values": {"mean_surface_energy_J_per_m2": 1.38, "work_function_eV": [3.72, 2.75], "mean_tensile_surface_stress_averaged_over_directions_N_per_m": 0.4, "outer_atoms_move_out_from_slab_middle_A": [{"Ag": -0.41}, {"Sc": -0.14}]}, "structure": {"cell": {"a": 4.789, "c": 23.502}, "sites": [["Sc", "6c", 0, 0, 0.1263], ["Sc", "6c", 0, 0, 0.3766], ["Ag", "3a", 0, 0, 0], ["Ga", "3b", 0, 0, 0.5], ["Al", "6c", 0, 0, 0.2527]], "relaxed_in": "r²SCAN", "starting_structure": "a calculated one from the Alexandria database", "slab": {"atoms": 16, "thickness_A": 15.7, "surface_cell": {"a": 4.79, "b": 4.79, "gamma": 120.0}}}, "ground_state": {"method": "r²SCAN", "program": "dft", "energy_above_hull_meV_per_atom": 45, "magnetic_order": "none"}, "notes_on_the_results": {"notes": ["Another cut of this face gives 1.34 J/m²."]}, "run_times": {"this_property": ["The learned potential PET-OMat, first guess at the structure, which DFT may not use (8 atoms): 8 s on 4 vCPUs (Intel Xeon).", "The learned potential PET-OMat, screening and relaxations of candidate slabs, 3 runs (at most 112 atoms): from 44 s (1 face) to 4.3 min (15 faces) on 16 vCPUs (AMD EPYC), summing to 5.8 min.", "r²SCAN relaxation in a fixed cell, 6 runs (cell with vacuum): from 22 s (16 atoms, 64 k-points, 5 steps) to 4.5 min (48 atoms, 20 k-points, 6 steps) on 16 vCPUs (Intel Xeon), summing to 11 min.", "r²SCAN single point, 11 runs: from 15 s (8 atoms, 1,296 k-points) to 2.5 min (48 atoms, 42 k-points, cell with vacuum) on 16 vCPUs, summing to 14 min.", "Together these used 8.2 vCPU-hours.", "These runs were for 6 cuts of its faces together."]}}